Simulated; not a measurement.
{"formula": "KBeInF6", "space_group": "P2_1/m", "property": "band gap", "method": {"name": "HSE06, without phonons or spin–orbit coupling, but for the values that name the coupling", "program": "dft"}, "notes": ["Coordinates of k are in the reciprocal axes of the conventional cell."], "values": {"band_gap_eV": 7.41, "gap_type": "indirect", "valence_top_at": "zone-boundary point k = (0.5, 0, −0.5)", "conduction_bottom_at": "Γ", "least_direct_gap_eV": 7.53, "least_direct_gap_at": "Γ", "band_gap_with_spin_orbit_eV": 7.42}, "structure": {"cell": {"a": 6.401, "b": 5.564, "c": 6.676, "beta": 112.72}, "sites": [["K", "2e", 0.0611, 0.25, 0.203], ["Be", "2e", 0.764, 0.25, 0.5384], ["In", "2e", 0.3956, 0.25, 0.8235], ["F", "2e", 0.5449, 0.25, 0.5787], ["F", "2e", 0.9756, 0.25, 0.7514], ["F", "4f", 0.2258, 0.5253, 0.5989], ["F", "4f", 0.3274, 0.0024, 0.0403]], "relaxed_in": "r²SCAN", "starting_structure": "a guess, made by putting other elements into another crystal's structure, and relaxing or resizing it with learned potentials"}, "ground_state": {"method": "r²SCAN", "program": "dft", "energy_above_hull_meV_per_atom": 0, "band_gap_eV": 5.97, "magnetic_order": "none"}, "notes_on_the_results": {"notes": ["The gap with spin–orbit coupling is HSE06's, plus the 0.01 eV that the coupling adds to the gap in r²SCAN on this structure."], "on_the_method": {"known_error": "In our tests on 19 halides to which it gave over 6 eV, HSE06 was 2 eV narrower than the measured gap on average."}}, "run_times": {"this_property": ["HSE06 single point with band energies (18 atoms, 24 k-points, bands at 5 k-points): 14 s on 16 vCPUs (Intel Xeon).", "r²SCAN+SOC single point with band energies (18 atoms, 40 k-points, with a search for the band edges over many further k-points): 12 s on 16 vCPUs (Intel Xeon).", "Together these used 6.9 vCPU-minutes.", "Of these, the runs added for a study of the band edges with spin–orbit coupling (methods run: r²SCAN+SOC) used 3.2 vCPU-minutes.", "A calculation may also rest on runs that weren't added for it."]}}